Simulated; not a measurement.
{"formula": "SmAu2In", "space_group": "Fm-3m", "property": "surface energy and work function", "of": {"face": "(1 1 0)", "termination": "SmAu2In, with SmAu2In at 2.48 Å beneath it as cut"}, "method": {"name": "r²SCAN on a slab", "program": "our DFT code", "known_error": "In our r²SCAN tests, work functions were 0.2 eV too low on average and up to 0.7 (37 faces of 16 crystals), and five elements' mean surface energies within 21% of measurement; compounds' are untested."}, "notes": ["The surface stress is rough: in our test on one face of a metal, it went from 0.8 to 1.9 N/m with the mesh and the thickness.", "The cut breaks 11.5 Au–Au (3.51 Å), 11.5 Au–In (3.04 Å), 11.5 Sm–Au (3.04 Å) and 11.5 Sm–In (3.51 Å) bonds per nm², for the two new faces together.", "The slab is bare and stoichiometric. A learned potential (PET-OMat) chose its cut and starting positions, from which r²SCAN relaxed it. A reconstruction may have been missed, and no other thickness was tried.", "The values leave out spin–orbit coupling.", "The remaining notes are on the crystal's structure and ground state.", "Sm is calculated as trivalent, with its 4f electrons held in the core, so their moment and levels are left out. Its PAW file is pslibrary's, regenerated with an added f projector that was set by agreement with VASP.", "The ground state's values with spin–orbit coupling are our DFT code's without it, plus the changes that VASP finds in r²SCAN, since our DFT code can't add it with our PAW files that hold 4f electrons in the core."], "structure": {"cell": {"a": 7.026}, "sites": [["Sm", "4a", 0, 0, 0], ["Au", "8c", 0.25, 0.25, 0.25], ["In", "4b", 0.5, 0.5, 0.5]], "relaxed_in": "r²SCAN", "starting_structure": "a measured one from the Crystallography Open Database", "slab": {"atoms": 24, "thickness_A": 14.9, "surface_cell": {"a": 4.97, "b": 7.03, "gamma": 90.0}}}, "values": {"surface_energy_J_per_m2": 1.02, "work_function_eV": 3.75, "tensile_surface_stress_averaged_over_directions_N_per_m": 1.8, "outer_atoms_move_out_from_slab_middle_A": {"Sm": 0.0, "Au": -0.01, "In": 0.01}}, "ground_state": {"method": "r²SCAN", "program": "our DFT code", "energy_above_hull_meV_per_atom": 0, "magnetic_order_without_4f_moments": "none"}, "run_times": {"this_property": ["The learned potential PET-OMat, first guess at the structure, which DFT may not use (4 atoms): 6 s on 4 vCPUs (AMD EPYC).", "The learned potential PET-OMat, screening and relaxations of candidate slabs, 3 runs (at most 112 atoms): from 25 s (1 face) to 1.8 min (8 faces) on 16 vCPUs (AMD EPYC), summing to 2.7 min.", "Our DFT code, r²SCAN relaxation in a fixed cell, 5 runs (cell with vacuum): from 21 s (16 atoms, 64 k-points, 4 steps) to 1.8 min (32 atoms, 40 k-points, 7 steps) on 16 vCPUs (Intel Xeon), summing to 3.7 min.", "Our DFT code, r²SCAN single point, 5 runs: from 27 s (16 atoms, 121 k-points, cell with vacuum) to 69 s (32 atoms, 77 k-points, cell with vacuum) on 16 vCPUs, summing to 3.4 min.", "Our DFT code, r²SCAN single point, 4 runs: from 53 s (4 atoms, 1,936 k-points) to 1.9 min (4 atoms, 2,376 k-points) on 4 vCPUs (Intel Xeon), summing to 5.7 min.", "Together these used 3.0 vCPU-hours.", "These runs were for 5 cuts of its faces together."]}}